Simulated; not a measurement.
{"formula": "Nb5Sn", "space_group": "Cmmm", "property": "electric field gradients and quadrupole couplings", "method": {"name": "r²SCAN", "program": "dft", "known_error": "In our tests on 74 crystals, 83 quadrupole couplings of various elements lay typically 10% from the measured ones, and within 25% four times in five, though small ones can be far off."}, "notes": ["The gradients are for atoms at rest. Vzz is the tensor's principal value of largest size. A coupling is the size of eQVzz/h, for the isotope's tabulated quadrupole moment Q (Stone, IAEA, INDC(NDS)-0833, 2021). A site's number counts its element's sites in the structure's order.", "Spin–orbit coupling is left out, which can move the gradients at and beside Sn. In our tests it moved some heavy elements' by next to nothing, and Bi's in Bi₂Se₃ by over half."], "caution": "Some of these results are doubtful; see the notes after them.", "values": {"sites": {"Nb1": {"Vzz_1e21_V_per_m2": -5.42, "asymmetry": 0.9, "Vzz_axis": "along b", "isotope": "93Nb", "quadrupole_coupling_size_MHz": 41.9, "highest_NQR_line_MHz": 6.5}, "Nb2": {"Vzz_1e21_V_per_m2": -6.17, "asymmetry": 0.0, "Vzz_axis": "along a", "isotope": "93Nb", "quadrupole_coupling_size_MHz": 47.8, "highest_NQR_line_MHz": 7.96}, "Nb3": {"Vzz_1e21_V_per_m2": -4.06, "asymmetry": 0.07, "Vzz_axis": "along c", "isotope": "93Nb", "quadrupole_coupling_size_MHz": 31.4, "highest_NQR_line_MHz": 5.23}, "Sn": {"Vzz_1e21_V_per_m2": -6.9, "asymmetry": 0.91}}}, "structure": {"cell": {"a": 4.625, "b": 13.806, "c": 3.48}, "sites": [["Nb", "2a", 0, 0, 0], ["Nb", "4i", 0, 0.3248, 0], ["Nb", "4j", 0, 0.1614, 0.5], ["Sn", "2c", 0.5, 0, 0.5]], "relaxed_in": "r²SCAN", "starting_structure": "a calculated one from the Alexandria database"}, "ground_state": {"method": "r²SCAN", "program": "dft", "energy_above_hull_meV_per_atom": 28, "magnetic_order": "none"}, "notes_on_the_results": {"notes": ["By Löwdin's projections, Nb1's d orbitals hold 4.43 electrons, and dxy + dx²−y² − (dxz + dyz)/2 − dz² is −0.19, with z along the axis of Vzz; Nb2's d orbitals hold 4.27 electrons, and dxy + dx²−y² − (dxz + dyz)/2 − dz² is −0.12, with z along the axis of Vzz; Nb3's d orbitals hold 4.37 electrons, and dxy + dx²−y² − (dxz + dyz)/2 − dz² is −0.07, with z along the axis of Vzz. These counts move charge from anions to cations, so they compare only between sites with like neighbours, and to about 0.03 electron. A positive imbalance makes Vzz more positive, but uneven p orbitals, which aren't counted, often outweigh it.", "At Sn, a coarser mesh of k-points may change the gradient by up to a quarter, or by 0.04 × 10²¹ V/m² where it is small.", "Where the asymmetry is near 1, Vzz's sign and axis say little."]}, "run_times": {"this_property": ["r²SCAN single point with electric field gradients (6 atoms, 3,600 k-points): 14 s on 16 vCPUs (AMD EPYC).", "r²SCAN single point with electric field gradients (6 atoms, 1,728 k-points): 26 s on 4 vCPUs (AMD EPYC).", "r²SCAN single point (6 atoms, 756 k-points): 14 s on 4 vCPUs (AMD EPYC).", "Together these used 6.4 vCPU-minutes."]}}